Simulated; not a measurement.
{"formula": "C14H14MnN2O5S2", "space_group": "C2/c", "property": "electric field gradients and quadrupole couplings", "method": {"name": "r²SCAN+rVV10", "program": "dft", "known_error": "In our tests on 74 crystals, none a known magnet or with a U, 83 quadrupole couplings lay typically 10% from the measured ones, but small ones can be far off, and in four salts with nearly degenerate d orbitals Fe's Mössbauer splittings were mostly 1.6 to 3 times too large."}, "notes": ["The gradients are for atoms at rest. Vzz is the tensor's principal value of largest size. A coupling is the size of eQVzz/h, for the isotope's tabulated quadrupole moment Q (Stone, IAEA, INDC(NDS)-0833, 2021). A site's number counts its element's sites in the structure's order.", "The gradients are those of the magnetic state, whose order, uneven filling of the orbitals or slight distortion can give a site a gradient or an asymmetry that the structure's symmetry forbids. Where it makes a site's atoms differ, the largest is given. An NQR line leaves out the hyperfine field of that order, which would split it.", "Our tests had no ²H, and no ¹⁴N in a molecule. Where water or a CH₃, NH₃ or NH₄ group turns, a measured coupling is an average, and can be far smaller.", "The remaining notes are on the crystal's structure and ground state.", "Without a U, the gap in r²SCAN+rVV10 of a compound with moments on an open d shell can be several times too narrow.", "r²SCAN+rVV10 can choose the wrong magnetic order, or give one to a crystal that really has none."], "caution": "Some of these results are doubtful; see the notes after them.", "values": {"sites": {"N": {"Vzz_1e21_V_per_m2": -7.21, "asymmetry": 0.07, "isotope": "14N", "quadrupole_coupling_size_MHz": 3.57, "highest_NQR_line_MHz": 2.74}, "H1": {"Vzz_1e21_V_per_m2": 3.59, "asymmetry": 0.12, "isotope": "2H", "quadrupole_coupling_size_MHz": 0.248, "highest_NQR_line_MHz": 0.193}, "H2": {"Vzz_1e21_V_per_m2": 2.5, "asymmetry": 0.05, "isotope": "2H", "quadrupole_coupling_size_MHz": 0.173, "highest_NQR_line_MHz": 0.132}, "H3": {"Vzz_1e21_V_per_m2": 2.74, "asymmetry": 0.03, "isotope": "2H", "quadrupole_coupling_size_MHz": 0.19, "highest_NQR_line_MHz": 0.144}, "H4": {"Vzz_1e21_V_per_m2": 2.81, "asymmetry": 0.07, "isotope": "2H", "quadrupole_coupling_size_MHz": 0.194, "highest_NQR_line_MHz": 0.149}, "H5": {"Vzz_1e21_V_per_m2": 2.79, "asymmetry": 0.07, "isotope": "2H", "quadrupole_coupling_size_MHz": 0.193, "highest_NQR_line_MHz": 0.148}, "H6": {"Vzz_1e21_V_per_m2": 2.89, "asymmetry": 0.09, "isotope": "2H", "quadrupole_coupling_size_MHz": 0.2, "highest_NQR_line_MHz": 0.155}, "H7": {"Vzz_1e21_V_per_m2": 2.9, "asymmetry": 0.07, "isotope": "2H", "quadrupole_coupling_size_MHz": 0.2, "highest_NQR_line_MHz": 0.154}, "Mn": {"Vzz_1e21_V_per_m2": -2.58, "asymmetry": 0.1, "Vzz_axis": "towards a neighbouring N", "isotope": "55Mn", "quadrupole_coupling_size_MHz": 20.6, "highest_NQR_line_MHz": 6.16}, "C1": {"Vzz_1e21_V_per_m2": 3.77, "asymmetry": 0.21}, "C2": {"Vzz_1e21_V_per_m2": 2.55, "asymmetry": 0.43}, "C3": {"Vzz_1e21_V_per_m2": 3.12, "asymmetry": 0.73}, "C4": {"Vzz_1e21_V_per_m2": 3.17, "asymmetry": 0.67}, "C5": {"Vzz_1e21_V_per_m2": -2.82, "asymmetry": 0.99}, "C6": {"Vzz_1e21_V_per_m2": 2.25, "asymmetry": 0.26}, "C7": {"Vzz_1e21_V_per_m2": 2.13, "asymmetry": 0.27}, "O1": {"Vzz_1e21_V_per_m2": -14.2, "asymmetry": 0.7, "isotope": "17O", "quadrupole_coupling_size_MHz": 8.8, "highest_NQR_line_MHz": 2.45}, "O2": {"Vzz_1e21_V_per_m2": -11.1, "asymmetry": 0.67, "isotope": "17O", "quadrupole_coupling_size_MHz": 6.87, "highest_NQR_line_MHz": 1.92}, "O3": {"Vzz_1e21_V_per_m2": -11.3, "asymmetry": 0.6, "isotope": "17O", "quadrupole_coupling_size_MHz": 6.97, "highest_NQR_line_MHz": 1.97}, "S": {"Vzz_1e21_V_per_m2": -21.8, "asymmetry": 0.85, "isotope": "33S", "quadrupole_coupling_size_MHz": 36.6, "highest_NQR_line_MHz": 20.4}}}, "structure": {"cell": {"a": 15.68, "b": 6.307, "c": 15.436, "beta": 93.2}, "sites": [["N", "8f", 0.1342, 0.0135, 0.3078], ["H", "8f", 0.0159, 0.4724, 0.2039], ["H", "8f", 0.0323, 0.2094, 0.4733], ["H", "8f", 0.1365, 0.1146, 0.4982], ["H", "8f", 0.1277, 0.305, 0.837], ["H", "8f", 0.1547, 0.3298, 0.2838], ["H", "8f", 0.2086, 0.1482, 0.6321], ["H", "8f", 0.2341, 0.1844, 0.077], ["Mn", "4e", 0, 0.0274, 0.25], ["C", "8f", 0.0557, 0.1322, 0.6066], ["C", "8f", 0.0862, 0.2162, 0.5216], ["C", "8f", 0.1666, 0.8365, 0.3452], ["C", "8f", 0.1813, 0.1902, 0.3162], ["C", "8f", 0.2098, 0.4808, 0.5935], ["C", "8f", 0.2433, 0.1686, 0.8936], ["C", "8f", 0.2417, 0.2986, 0.6358], ["O", "4e", 0, 0.3764, 0.25], ["O", "8f", 0.0277, 0.257, 0.662], ["O", "8f", 0.0582, 0.0654, 0.1181], ["S", "8f", 0.1184, 0.4888, 0.5244]], "relaxed_in": "r²SCAN+rVV10", "starting_structure": "a measured one from the Crystallography Open Database"}, "ground_state": {"method": "r²SCAN+rVV10", "program": "dft", "energy_above_hull_meV_per_atom": 196, "magnetic_order": "ferromagnetic", "kind_of_order_is_decided_in_this_method": false}, "notes_on_the_results": {"notes": ["By Löwdin's projections, Mn's d orbitals hold 5.23 electrons, and dxy + dx²−y² − (dxz + dyz)/2 − dz² is 0.00, with z along the axis of Vzz. These counts move charge from anions to cations, so they compare only between sites with like neighbours, and to about 0.03 electron. A positive imbalance makes Vzz more positive, but uneven p orbitals, which aren't counted, often outweigh it.", "Where the asymmetry is near 1, Vzz's sign and axis say little.", "The remaining notes are on the crystal's structure and ground state.", "The magnetic order is undecided, since the lowest states are too close to rank with confidence.", "The gap depends on the order: in r²SCAN+rVV10 and on the same k-points, another state, with opposed spins and no net moment, has a gap that is 0.06 eV wider."]}, "run_times": {"this_property": ["r²SCAN+rVV10 single point with electric field gradients (76 atoms, 48 k-points, spin-polarised): 81 s on 16 vCPUs (AMD EPYC).", "r²SCAN+rVV10 single point (76 atoms, 48 k-points, spin-polarised): 2.3 min on 16 vCPUs (AMD EPYC).", "Together these used 59 vCPU-minutes."]}}